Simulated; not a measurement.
{"formula": "CePaS4", "space_group": "I4_1/amd", "property": "effective masses", "method": {"name": "r²SCAN without spin–orbit coupling or phonons, as the bare bands' conductivity masses, averaged over each edge's carriers at 300 K", "program": "The DFT code and BoltzTraP2 26.3.1"}, "notes": ["A carrier's mass is the harmonic mean over directions.", "The distance to the next band is the least at one k-point, among the states within 0.1 eV of the edge.", "The masses are averaged over magnetic domains.", "The moments are held in their order, which a real crystal may have lost at 300 K. Another order, even of nearly the same energy, can halve or double a heavy mass.", "In reality an actinide's 5f bands are much changed by spin–orbit coupling and by correlation, which are left out, so the figures for any edge that is made of them are only a rough guide.", "The remaining notes are on the crystal's structure and ground state.", "Few compounds of Pa have been made, so a missing competing phase is likelier than usual.", "r²SCAN leaves the 4f electron of trivalent Ce at the Fermi level, which can make an insulator a metal. A partly filled 4f shell has several states in r²SCAN, and a calculation can end in one that is up to 0.1 eV per atom above the lowest.", "Spin–orbit coupling, which is left out, splits the 5f bands of protactinium, and may change the band gap markedly.", "Beside the open 4f shell of trivalent Ce, Eu or Yb, the gap in r²SCAN usually opens at the 4f levels, and was 4 to 8 times too narrow in our tests on five oxides.", "r²SCAN can choose the wrong magnetic order, or give one to a crystal that really has none."], "caution": "Some of these results are doubtful; see the notes after them.", "values": {"electron_mass_mₑ": 5.7, "electron_masses_by_direction_mₑ": {"in the ab plane": 5.0, "along c": 7.8}, "electron_density_of_states_mass_mₑ": 6.8, "effective_density_of_conduction_states_at_300_K_per_cm3": 4.4e+20, "distance_to_the_next_conduction_band_of_its_spin_eV": 0.0, "hole_mass_mₑ": 17, "hole_masses_by_direction_mₑ": {"in the ab plane": 13, "along c": 42}, "hole_density_of_states_mass_mₑ": 11, "effective_density_of_valence_states_at_300_K_per_cm3": 8.7e+20, "distance_to_the_next_valence_band_of_its_spin_eV": 0.0}, "structure": {"origin_choice": 2, "cell": {"a": 6.599, "c": 13.05}, "sites": [["Ce", "4a", 0, 0.75, 0.125], ["Pa", "4b", 0, 0.25, 0.375], ["S", "16f", 0.2651, 0, 0]], "relaxed_in": "r²SCAN", "starting_structure": "a guess, made by putting other elements into another crystal's structure, and relaxing or resizing it with learned potentials"}, "ground_state": {"method": "r²SCAN", "program": "dft", "energy_above_hull_meV_per_atom": 0, "magnetic_order": "antiferromagnetic", "kind_of_order_is_decided_in_this_method": false}, "notes_on_the_results": {"notes": ["The gap of these bands, 0.11 eV, is well under HSE06's, 1.76, so their edges may be other states than the real ones, or have other shapes.", "The conduction band may be cerium's 4f, which r²SCAN misplaces.", "The magnetic cell is twice as large as the crystal's primitive cell. That folds the bands, so the next band can be the same one, brought from another wavevector.", "A check of the slopes at some points suggests that the interpolation makes the electrons about 8% too heavy.", "The remaining notes are on the crystal's structure and ground state.", "The magnetic order is undecided, since the states that were compared may fill their orbitals differently."], "on_the_method": {"known_error": "We have no test on magnets or on bands as narrow as its electrons' and holes', whose masses depend strongly on the functional, and whose real carriers often hop as small polarons."}}, "run_times": {"this_property": ["r²SCAN single point with band energies, 6 runs (24 atoms, 192 k-points, spin-polarised): from 3.1 min (bands at 1 k-point) to 16 min (bands at 320 k-points) on 16 vCPUs (AMD EPYC), summing to 48 min.", "BoltzTraP2, band interpolation and Boltzmann transport (24 atoms, 34 bands, 489 irreducible k-points): 8 s on 4 vCPUs (Intel Xeon).", "Together these used 13 vCPU-hours."]}}